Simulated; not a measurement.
{"formula": "RbC2N3", "space_group": "P2_1/c", "property": "refractive index and optical absorption", "method": {"name": "r²SCAN by independent particles, moved to HSE06's gap, without excitons, local fields, phonons or spin–orbit coupling", "program": "dft", "known_error": "In our tests on 54 crystals with direct gaps over 1.2 eV, it missed the refractive index measured below the gap by 3% on average, while Abbe numbers were about a quarter too high, and absorption near the edge was often only half the measured."}, "notes": ["Local fields, which are strong in a molecule or a molecular ion, would lower the index most along its bonds, and can halve the birefringence.", "The remaining notes are on the crystal's structure and ground state.", "The gap in r²SCAN is typically 20 to 30% too narrow, by our tests."], "values": {"refractive_index_at_long_wavelengths": 1.72, "electronic_permittivity": 2.97, "refractive_index_at_589_nm": 1.77, "refractive_index_at_589_nm_by_polarisation": {"at 15° from a": 1.47, "along b": 1.77, "at 23° from c": 2.03}, "birefringence_at_long_wavelengths": 0.498, "birefringence_at_589_nm": 0.559, "abbe_number": 23, "onset_of_direct_absorption_at_1_per_μm_eV": 5.15, "onset_above_band_gap_eV": 0.21, "onset_of_direct_absorption_at_10_per_μm_eV": 5.15, "direct_absorption_at_589_nm_per_μm": 0, "efficiency_of_an_ideal_solar_cell_0.5_μm_thick_by_direct_absorption_percent": 0.0}, "structure": {"cell": {"a": 3.906, "b": 12.36, "c": 25.413, "beta": 97.89}, "sites": [["Rb", "4e", 0.0494, 0.1496, 0.0146], ["Rb", "4e", 0.1408, 0.589, 0.0986], ["Rb", "4e", 0.4123, 0.0065, 0.2435], ["C", "4e", 0.048, 0.715, 0.7925], ["C", "4e", 0.1905, 0.2506, 0.7923], ["C", "4e", 0.2206, 0.6479, 0.3498], ["C", "4e", 0.2663, 0.6768, 0.8778], ["C", "4e", 0.3839, 0.4993, 0.4017], ["C", "4e", 0.4577, 0.631, 0.9642], ["N", "4e", 0.091, 0.1787, 0.7563], ["N", "4e", 0.089, 0.678, 0.3004], ["N", "4e", 0.1356, 0.6384, 0.8297], ["N", "4e", 0.2544, 0.5394, 0.3565], ["N", "4e", 0.2931, 0.1895, 0.3268], ["N", "4e", 0.3145, 0.7174, 0.3903], ["N", "4e", 0.3512, 0.6004, 0.9162], ["N", "4e", 0.4453, 0.1505, 0.4908], ["N", "4e", 0.4981, 0.0457, 0.941]], "relaxed_in": "r²SCAN", "starting_structure": "a calculated one from the Materials Project"}, "ground_state": {"method": "r²SCAN", "program": "dft", "energy_above_hull_meV_per_atom": 0, "magnetic_order": "none"}, "notes_on_the_results": {"notes": ["Every transition is moved up by 0.83 eV, which makes the least direct gap 5.15 eV, as in HSE06. The band gap in HSE06 is 4.95 eV, and without phonons nothing is absorbed between the two.", "The transition across r²SCAN's least direct gap, at Γ, is allowed: its Kane energy 2|p|²/m is 2.54 eV, as a mean over polarisations. Several states lie at each end, and the Kane energy is summed over those at one end.", "Up to 12 eV, the mean ε₂, smoothed by 0.1 eV, has peaks of 11 at 5.3 eV and 3.6 at 8.2 eV.", "The onsets share the error of HSE06's gap. In our tests on crystals other than halides to which it gave 4 to 6 eV, HSE06 missed 14 measured band gaps by 0.4 eV on average, nearly always too narrow, and 28 edges of absorption by as much, either way."]}, "run_times": {"this_property": ["HSE06 single point with band energies (72 atoms, 6 k-points, bands at 6 k-points): 64 s on 32 vCPUs (AMD EPYC).", "r²SCAN single point with independent-particle optics (72 atoms, 16 k-points, 8-point k-mesh for the optics, 435 bands, k·p interpolation between the k-points): 63 s on 16 vCPUs (AMD EPYC).", "r²SCAN single point with independent-particle optics (72 atoms, 16 k-points, 1 k-point for the optics, 133 empty bands): 51 s on 16 vCPUs (AMD EPYC).", "Together these used 65 vCPU-minutes."]}}